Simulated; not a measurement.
{"formula": "Hf3FeGa3Ge2", "space_group": "P-62m", "property": "Bader charges", "method": {"name": "r²SCAN, with Bader's analysis of the density", "program": "our DFT code", "known_error": "In our tests on over 100 crystals, our DFT code's and VASP's mean charges of an element differed by 0.01 e in the median, and by about 0.3 e at most, in perchlorates, where our DFT code's match a calculation with all the electrons."}, "notes": ["A Bader charge is not an oxidation state: in a salt it's usually smaller, and in an alloy it also counts how the atoms share the space.", "Our own script averages the atoms' charges, and gives any maximum of the density on a bond between two like atoms of a non-metal or metalloid to those atoms.", "Electrons between the atoms, as in an electride, count as an atom's unless the density has a maximum there.", "The values leave out spin–orbit coupling.", "The remaining notes are on the crystal's structure and ground state.", "r²SCAN puts the magnetic metals Cr, Fe and Co too low in energy beside many of their compounds, so one that has been made can seem unstable, most of all where that element is among its competing phases.", "r²SCAN can give a metal moments that are too large, or that the real one lacks, and can choose the wrong order."], "values": {"mean_charges_e": {"Hf": 1.45, "Fe": -0.79, "Ga": -0.17, "Ge": -1.53}, "mean_basin_volumes_Å3": {"Hf": 14.9, "Fe": 14.2, "Ga": 15.4, "Ge": 21.8}}, "structure": {"cell": {"a": 6.647, "c": 3.889}, "sites": [["Hf", "3f", 0.3931, 0, 0], ["Fe", "1a", 0, 0, 0], ["Ga", "3g", 0.767, 0, 0.5], ["Ge", "2d", "1/3", "2/3", 0.5]], "relaxed_in": "r²SCAN", "starting_structure": "a calculated one from the Alexandria database"}, "ground_state": {"method": "r²SCAN", "program": "our DFT code", "energy_above_hull_meV_per_atom": 121, "magnetic_order": "antiferromagnetic"}, "run_times": {"this_property": ["Our DFT code, r²SCAN single point with Bader charges (18 atoms, 512 k-points, spin-polarised): 4.4 min on 16 vCPUs (Intel Xeon)."]}}